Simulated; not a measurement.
{"formula": "SeS", "space_group": "C2", "property": "shifts of the vibrations at Γ with pressure", "method": {"name": "harmonic modes at Γ, from force constants by displacements in r²SCAN+rVV10, in cells with 2% less and more volume, with the shape and atoms relaxed", "program": "The DFT code, with our own scripts for the modes and their slopes", "known_error": "In our tests on 14 insulators without moments, half of 62 measured slopes, all under 10 cm⁻¹ per GPa, were met within 0.4, and nine in ten within 1.1."}, "notes": ["A Grüneisen parameter is −d ln ν/d ln V, and a slope is that times the frequency over the bulk modulus, both at zero pressure and 0 K.", "In our tests, two codes' Grüneisen parameters differed by up to 0.15 for lines above 170 cm⁻¹, and mostly by up to 0.4 for those from 90 to 150, and none under 90 was compared. For a line near 90 cm⁻¹ that pressure softens fast, they were −5.9 and −4.4.", "Polar modes are taken at their transverse frequencies.", "The cell's angles change too, so the axes' changes needn't add up to the volume's.", "Wavevectors q are in the reciprocal axes of the conventional cell. After ≡ comes the shortest equivalent one.", "The remaining notes are on the crystal's structure and ground state.", "The gap in r²SCAN+rVV10 is typically 20 to 30% too narrow, by our tests."], "caution": "Some of these results are doubtful; see the notes after them.", "values": {"highest_mode_slope_cm-1_per_GPa": 3.6, "highest_mode_gruneisen_parameter": 0.08, "least_gruneisen_parameter_of_modes_from_50_cm-1": -0.11, "modes": [{"frequency_cm-1": 64, "symmetry": "B", "allowed_in": "Raman and infrared", "gruneisen_parameter": 2.2, "slope_cm-1_per_GPa": 11.0, "kinetic_energy_and_motion": "Se 59%, S 41%"}, {"frequency_cm-1": 99, "symmetry": "A", "allowed_in": "Raman and infrared", "gruneisen_parameter": 1.2, "slope_cm-1_per_GPa": 9.8, "kinetic_energy_and_motion": "Se 84%, S 16%"}, {"frequency_cm-1": 140, "symmetry": "B", "allowed_in": "Raman and infrared", "gruneisen_parameter": 0.4, "slope_cm-1_per_GPa": 4.3, "kinetic_energy_and_motion": "S 54%, Se 46%"}, {"frequency_cm-1": 195, "symmetry": "A", "allowed_in": "Raman and infrared", "gruneisen_parameter": 0.31, "slope_cm-1_per_GPa": 4.8, "kinetic_energy_and_motion": "S 76%, Se 24%; turns S₂ groups"}, {"frequency_cm-1": 211, "symmetry": "B", "allowed_in": "Raman and infrared", "gruneisen_parameter": 0.17, "slope_cm-1_per_GPa": 2.9, "kinetic_energy_and_motion": "S 64%, Se 36%"}, {"frequency_cm-1": 244, "symmetry": "A", "allowed_in": "Raman and infrared", "gruneisen_parameter": 0.18, "slope_cm-1_per_GPa": 3.5, "kinetic_energy_and_motion": "S 68%, Se 32%; stretches Se–S"}, {"frequency_cm-1": 297, "symmetry": "A", "allowed_in": "Raman and infrared", "gruneisen_parameter": -0.02, "slope_cm-1_per_GPa": -0.4, "kinetic_energy_and_motion": "Se 88%; stretches Se–Se"}, {"frequency_cm-1": 298, "symmetry": "B", "allowed_in": "Raman and infrared", "gruneisen_parameter": -0.11, "slope_cm-1_per_GPa": -2.6, "kinetic_energy_and_motion": "S 83%, Se 17%; turns S₂ groups"}, {"frequency_cm-1": 539, "symmetry": "A", "allowed_in": "Raman and infrared", "gruneisen_parameter": 0.08, "slope_cm-1_per_GPa": 3.6, "kinetic_energy_and_motion": "S 100%; stretches S–S"}], "bulk_modulus_GPa": 13, "percent_change_of_axes_for_1_percent_of_volume": {"a": 0.33, "b": 0.47, "c": 0.2}}, "structure": {"cell": {"a": 5.407, "b": 8.288, "c": 4.858, "beta": 94.71}, "sites": [["Se", "4c", 0.1917, 0, 0.4232], ["S", "4c", 0.171, 0.7974, 0.0883]], "relaxed_in": "r²SCAN+rVV10", "starting_structure": "a calculated one from the Alexandria database"}, "ground_state": {"method": "r²SCAN+rVV10", "program": "dft", "energy_above_hull_meV_per_atom": 46, "magnetic_order": "none"}, "notes_on_the_results": {"notes": ["Its harmonic spectrum, by frozen waves, has a mode of 32i cm⁻¹ at the zone-boundary point q = (1, 0, 0) ≡ (0, 1, 0), so the crystal may distort at 0 K, and all of this is for the undistorted structure."]}, "run_times": {"this_property": ["r²SCAN+rVV10 relaxation in a fixed cell, 9 runs (4 atoms, 360 k-points): from 6 s (1 step) to 20 s (5 steps) on 16 vCPUs (AMD EPYC), summing to 1.9 min.", "r²SCAN+rVV10 finite-difference Γ-point phonons with their ground state, 3 runs (4 atoms, 150 k-points): 26 to 44 s each on 16 vCPUs, summing to 1.9 min.", "Together these used 60 vCPU-minutes."]}}